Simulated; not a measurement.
{"formula": "BaBiOsO6", "space_group": "P312", "property": "magnetic ordering temperature, exchange couplings and magnons", "method": {"name": "r²SCAN linear response, with a classical Monte Carlo", "program": "The DFT code and UppASD 6.0.2"}, "notes": ["These values belong to the calculated collinear order, which may well not be the real one, and another order would have others.", "The spins are turned slightly, with all the electrons free to relax, and the energy is mapped on E = −Σ J e·e over pairs of unit vectors, so a positive J favours parallel spins.", "The Curie–Weiss temperature is much rougher than an ordering temperature, and can have the wrong sign where couplings compete.", "A coupling's neighbours are the number of such pairs that an atom of its first site has, on average.", "The values leave out spin–orbit coupling.", "The remaining notes are on the crystal's structure and ground state.", "Without a U, r²SCAN can turn an insulating oxide or halide with moments into a metal.", "The magnetic orders were compared without spin–orbit coupling, which is strong on Os, and can change which is lowest.", "r²SCAN can give a metal moments that are too large, or that the real one lacks, and can choose the wrong order."], "caution": "Some of these results are doubtful; see the notes after them.", "structure": {"cell": {"a": 5.61, "c": 5.55}, "sites": [["Ba", "1a", 0, 0, 0], ["Bi", "1d", "1/3", "2/3", 0.5], ["Os", "1f", "2/3", "1/3", 0.5], ["O", "6l", 0.3955, 0.0475, 0.695]], "relaxed_in": "r²SCAN", "starting_structure": "a calculated one from the Alexandria database"}, "values": {"curie_temperature_K": 233, "mean_field_temperature_K": 341, "curie_weiss_temperature_K": 341, "model_keeps_the_order": true, "magnon_bandwidth_meV": 270, "spin_wave_stiffness_meV_Å2": 711, "exchange_stiffness_pJ_per_m": 1.9, "mean_spins_with_what_they_induce_μB": {"Os": 1.0}, "chief_couplings": [{"pair": "Os–Os", "distance_Å": 5.55, "neighbours": 2, "J_meV": 1.1}, {"pair": "Os–Os", "distance_Å": 5.61, "neighbours": 6, "J_meV": 13.4}, {"pair": "Os–Os", "distance_Å": 7.89, "neighbours": 6, "J_meV": 0.27}, {"pair": "Os–Os", "distance_Å": 7.89, "neighbours": 6, "J_meV": 0.2}, {"pair": "Os–Os", "distance_Å": 9.72, "neighbours": 6, "J_meV": -0.5}, {"pair": "Os–Os", "distance_Å": 11.22, "neighbours": 6, "J_meV": 1.0}]}, "ground_state": {"method": "r²SCAN", "program": "dft", "energy_above_hull_meV_per_atom": 50, "magnetic_order": "ferromagnetic"}, "notes_on_the_results": {"notes": ["An oxide or a halide without a gap is often a false metal, whose couplings can be far from the real crystal's.", "In this calculation it is a metal.", "All of one atom's couplings add up to: Os +88.1 meV. The model fades them out between 12 and 24 Å, and each sum is of the faded ones, though the chief couplings are given whole.", "In the model this order is stable against every small turn, so no spiral, canting or other order lies lower.", "Moments this small change their size as they turn, which the model leaves out, so the temperatures may be wrong by a factor of two or more.", "The magnons are from linear spin-wave theory without anisotropy. Their stiffness is the geometric mean of three principal values that run from 160 to 1500 meV Å². The higher magnons would be broadened by the electrons' spin flips. The model holds these small moments at a fixed size, so its magnons may be far off.", "The response is on a k-mesh of 600 points, with a smearing of 0.1 eV.", "A metal's distant couplings converge slowly. In our test on 142 metals of up to 16 atoms, by the force theorem, a k-mesh 1.5 times as fine, with the couplings faded out by 36 Å, changed the mean-field temperature by a median 1%. It changed those stiffnesses and magnon speeds that we would give as values by a median 3%, and one in ten by over 14%, and it reversed the order's stability against small turns in 9 of the metals."]}, "run_times": {"this_property": ["r²SCAN single point (9 atoms, 90 k-points, spin-polarised, light settings): 29 s on 4 vCPUs (Intel Xeon).", "r²SCAN single point with exchange couplings (9 atoms, 600 k-points, spin-polarised): 13 min on 8 vCPUs (Intel Xeon).", "UppASD, classical Heisenberg Monte Carlo temperature scan with the model's ground state and spin waves (1 spin and 190 couplings per cell, supercells of some thousands of spins): 2.4 min on 2 vCPUs (AMD EPYC).", "Together these used 1.8 vCPU-hours."]}}